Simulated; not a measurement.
{"formula": "HfO2", "space_group": "Pnma", "property": "thermal expansion", "method": {"name": "the quasi-harmonic approximation to first order (Grüneisen's relation), by finite displacements in r²SCAN", "program": "The DFT code for the forces and stresses, with our own scripts for the phonons and their sums", "known_error": "In our test of r²SCAN on 31 insulators without moments, mostly simple and all bonded in three dimensions, the mean coefficient near 300 K was typically 9% from the measured one, and nine in ten were within 20%, while the seven whose axes were compared, all uniaxial, were typically 1 × 10⁻⁶/K off along an axis and 4 at worst, which a crystal that expands more may exceed."}, "notes": ["The phonons are frozen waves at 6 special wavevectors, in supercells of up to 48 atoms, with the crystal pulled and pushed by up to 0.8%.", "The modes and the stiffness are kept as at 0 K, so above 300 K a real crystal's coefficient usually rises further than these do.", "The full quasi-harmonic approximation, which lets the crystal soften as it swells, tends to overshoot in insulators. Here the full approximation takes each frequency as a straight line in the strain. In our test on seven cubic crystals, a fifth to a third of its rise over the first-order value came from that simplification.", "The listed modes are at the volume of 0 K, and their Grüneisen parameters are for pressure from all sides. A single mode's is less sure than a group's, above all at a low frequency.", "Left out are defects, melting and other changes of phase, and any anharmonicity beyond the modes' shift with strain.", "A mean coefficient is over the directions, and at one temperature unless a range is named. The bulk moduli are Reuss's bound. Those at 0 and 300 K are the static lattice's at those temperatures' volumes, so they have only the softening that comes from swelling. The modes are grouped by frequency, and their Grüneisen parameters are weighted by heat capacity. Those, the thermal pressures and any compliances are at the volume of 0 K with zero-point motion, and the mean coefficient is the thermal pressure over three times the modulus there.", "Wavevectors q are in the reciprocal axes of the conventional cell.", "The values leave out spin–orbit coupling.", "The remaining notes are on the crystal's structure and ground state.", "The gap in r²SCAN is typically 20 to 30% too narrow, by our tests."], "caution": "Some of these results are doubtful; see the notes after them.", "structure": {"cell": {"a": 5.541, "b": 3.317, "c": 6.468}, "sites": [["Hf", "4c", 0.2479, 0.25, 0.109], ["O", "4c", 0.3602, 0.25, 0.4244], ["O", "4c", 0.4775, 0.25, 0.8404]], "relaxed_in": "r²SCAN", "starting_structure": "a calculated one from the Materials Project"}, "values": {"mean_linear_expansion_at_300_K_1e-6_per_K": 8.4, "expansion_by_axis_at_300_K_1e-6_per_K": {"a": 10.7, "b": 13.2, "c": 1.2}, "thermal_pressure_by_axis_at_300_K_MPa_per_K": {"a": 7.5, "b": 6.5, "c": 4.3}, "compliances_at_0_K_per_TPa": {"S11": 2.83, "S22": 3.61, "S33": 3.31, "S12": -0.91, "S13": -1.08, "S23": -0.78}, "mean_linear_expansion_by_temperature_1e-6_per_K": {"100 K": 4.1, "200 K": 6.9, "300 K": 8.4, "400 K": 9.1, "500 K": 9.5, "700 K": 9.9, "1000 K": 10.2, "1300 K": null}, "mean_linear_expansion_from_300_to_1000_K_1e-6_per_K": 9.7, "fully_quasi_harmonic_expansion_at_300_K_1e-6_per_K": 8.9, "mean_gruneisen_parameter_at_300_K": 1.91, "mean_frequency_by_third_of_the_modes_cm-1": {"lowest": 142, "middle": 367, "highest": 609}, "gruneisen_parameter_by_third_of_the_modes": {"lowest": 2.4, "middle": 1.8, "highest": 1.2}, "part_of_mean_expansion_by_third_of_the_modes_1e-6_per_K": {"lowest": 4.5, "middle": 2.6, "highest": 1.2}, "thermal_pressure_at_300_K_MPa_per_K": 6.0, "zero_point_swelling_percent_of_volume": 0.69, "volume_at_300_K_Å3_per_atom": 10.02, "density_at_300_K_g_per_cm3": 11.63, "static_bulk_modulus_GPa": 248, "bulk_modulus_at_0_K_GPa": 237, "bulk_modulus_at_300_K_GPa": 231, "heat_capacity_at_constant_pressure_at_300_K_J_per_K_mol_atoms": 19.0, "specific_heat_at_300_K_J_per_g_K": 0.27, "calculated_wavevectors": [{"at": "q = (0, 0, 1/2)", "percent_of_zone": 12.5, "modes_as_cm-1_and_gruneisen_parameter": [[54, 3.3], [54, 3.3], [75, 4.3], [75, 4.3], [112, 2.4], [112, 2.4], [127, 4.7], [127, 4.7], [167, 1.3], [167, 1.3], [227, 1.33], [227, 1.33], [287, 2.2], [287, 2.2], [293, 1.98], [293, 1.98], [366, 2.21], [366, 2.21], [402, 0.88], [402, 0.88], [425, 0.9], [425, 0.9], [516, 1.63], [516, 1.63], [528, 1.27], [528, 1.27], [575, 0.73], [575, 0.73], [585, 1.18], [585, 1.18], [605, 1.57], [605, 1.57], [657, 1.42], [657, 1.42], [703, 1.14], [703, 1.14]]}, {"at": "q = (1/2, 0, 1/2)", "percent_of_zone": 12.5, "modes_as_cm-1_and_gruneisen_parameter": [[90, 2.1], [90, 2.1], [94, 2.8], [94, 2.8], [114, 3.1], [114, 3.1], [117, 1.5], [117, 1.5], [191, 2.92], [191, 2.92], [198, 1.57], [198, 1.57], [294, 1.92], [294, 1.92], [296, 2.09], [296, 2.09], [340, 2.49], [340, 2.49], [377, 1.06], [377, 1.06], [435, 0.96], [435, 0.96], [498, 1.17], [498, 1.17], [526, 1.53], [526, 1.53], [587, 0.94], [587, 0.94], [605, 1.57], [605, 1.57], [616, 1.08], [616, 1.08], [665, 1.1], [665, 1.1], [683, 1.25], [683, 1.25]]}, {"at": "q = (0, 1/4, 1/2)", "percent_of_zone": 25.0, "modes_as_cm-1_and_gruneisen_parameter": [[75, 4.9], [75, 4.9], [106, 1.7], [106, 1.7], [143, 2.6], [143, 2.6], [150, 1.8], [150, 1.8], [184, 1.48], [184, 1.48], [206, 1.85], [206, 1.85], [256, 2.68], [256, 2.68], [313, 1.83], [313, 1.83], [341, 1.48], [341, 1.48], [392, 2.07], [392, 2.07], [446, 1.51], [446, 1.51], [457, 0.78], [457, 0.78], [530, 1.42], [530, 1.42], [570, 1.21], [570, 1.21], [581, 1.0], [581, 1.0], [624, 1.38], [624, 1.38], [667, 1.42], [667, 1.42], [684, 1.01], [684, 1.01]]}, {"at": "q = (1/2, 1/4, 1/2)", "percent_of_zone": 25.0, "modes_as_cm-1_and_gruneisen_parameter": [[108, 3.0], [108, 3.0], [109, 2.5], [109, 2.5], [132, 1.6], [132, 1.6], [142, 1.9], [142, 1.9], [183, 2.51], [183, 2.51], [189, 2.41], [189, 2.41], [266, 2.3], [266, 2.3], [284, 2.08], [284, 2.08], [352, 1.28], [352, 1.28], [374, 1.67], [374, 1.67], [440, 1.68], [440, 1.68], [452, 1.19], [452, 1.19], [520, 1.42], [520, 1.42], [543, 1.3], [543, 1.3], [607, 1.08], [607, 1.08], [645, 1.19], [645, 1.19], [668, 1.22], [668, 1.22], [680, 1.14], [680, 1.14]]}, {"at": "q = (0, 1/2, 1/2)", "percent_of_zone": 12.5, "modes_as_cm-1_and_gruneisen_parameter": [[99, 3.4], [99, 3.4], [121, 1.2], [121, 1.2], [136, 1.5], [136, 1.5], [142, 2.5], [142, 2.5], [173, 2.37], [173, 2.37], [232, 1.84], [232, 1.84], [261, 3.08], [261, 3.08], [289, 2.15], [289, 2.15], [352, 1.57], [352, 1.57], [378, 1.49], [378, 1.49], [452, 1.19], [452, 1.19], [463, 2.32], [463, 2.32], [525, 0.32], [525, 0.32], [548, 1.15], [548, 1.15], [584, 1.1], [584, 1.1], [609, 1.62], [609, 1.62], [672, 1.37], [672, 1.37], [687, 1.04], [687, 1.04]]}, {"at": "q = (1/2, 1/2, 1/2)", "percent_of_zone": 12.5, "modes_as_cm-1_and_gruneisen_parameter": [[96, 3.1], [96, 3.1], [96, 3.1], [96, 3.1], [139, 1.8], [139, 1.8], [139, 1.8], [139, 1.8], [203, 2.39], [203, 2.39], [203, 2.39], [203, 2.39], [290, 2.09], [290, 2.09], [290, 2.09], [290, 2.09], [336, 1.79], [336, 1.79], [336, 1.79], [336, 1.79], [448, 1.25], [448, 1.25], [448, 1.25], [448, 1.25], [535, 1.53], [535, 1.53], [535, 1.53], [535, 1.53], [597, 1.14], [597, 1.14], [597, 1.14], [597, 1.14], [689, 1.15], [689, 1.15], [689, 1.15], [689, 1.15]]}]}, "measured": ["Measured: bulk modulus 340 GPa (PbCl2 type).", "Measured on HfO2 (phase not stated): density 10.108 g/cm³ (X-ray diffraction).", "Measured on HfO2 (phase not stated): density 10.01 g/cm³.", "Measured on HfO2 (P21/c): heat capacity 60.3 J/(mol K) (298.15 K, evaluated compilation).", "Measured on HfO2 (phase not stated): heat capacity 58.99 J/(mol K) (298 K).", "Measured on HfO2 (phase not stated): heat capacity 60.3 J/(mol K) (298 K).", "Measured on HfO2 (monoclinic, P21/c): linear thermal expansion coefficient 6.1 10⁻⁶/K.", "Measured on HfO2 (monoclinic, P21/c): linear thermal expansion coefficient 5.8 10⁻⁶/K (polycrystal, 298 to 1573 K).", "Measured on HfO2 (monoclinic, P21/c): linear thermal expansion coefficient 5.6 10⁻⁶/K.", "Measured on HfO2 (monoclinic, P21/c): linear thermal expansion coefficient 5.8 10⁻⁶/K (ceramic, mean up to the stated temperature).", "Measured on HfO2 (P21/c): linear thermal expansion coefficient 5.27 10⁻⁶/K (295 K, compiled room-temperature measurements).", "Measured on HfO2 (monoclinic, baddeleyite type, P21/c): linear thermal expansion coefficient 5.85 10⁻⁶/K.", "Measured on HfO2 (phase not stated): linear thermal expansion coefficient 6.5 10⁻⁶/K (298 to 573 K, typical insulator ceramic).", "Measured on HfO2 (phase not stated): linear thermal expansion coefficient 6.8 10⁻⁶/K.", "Measured on HfO2 (P21/c): volume 11.53 Å³/atom (diffraction)."], "ground_state": {"method": "r²SCAN", "program": "dft", "energy_above_hull_meV_per_atom": 116, "magnetic_order": "none"}, "notes_on_the_results": {"notes": ["As a check, a set that samples the zone more coarsely (2 special wavevectors, in supercells of up to 24 atoms) gives a mean coefficient of 8.6 × 10⁻⁶/K and a mean Grüneisen parameter of 1.98, both at 300 K. Along an axis the two sets' coefficients differ by up to 0.7 × 10⁻⁶/K. Both sets were chosen by the learned potentials PET-OMAD and PET-MAD, which give 8.5 and 8.5 × 10⁻⁶/K for the mean coefficient at 300 K, on structures that the potentials relaxed and DFT didn't.", "By 1300 K its length along an axis has changed by over 1.7%, beyond which this first-order theory isn't trusted. At face value, and if the crystal stays solid, its mean coefficient is 10.2 × 10⁻⁶/K at 1300 K, which isn't counted as a result.", "In the coarser set of wavevectors, the Grüneisen parameters of the groups of modes differ by up to 0.13, and their mean frequencies by up to 2%.", "No mode at these wavevectors has a negative Grüneisen parameter.", "In DFT the crystal has no imaginary mode at the wavevectors that were calculated for these numbers, near the volume that zero-point motion gives it. It is stable throughout the zone in the learned potentials PET-OMAD, PET-MAD and PET-OMat, on structures that the potentials relaxed and DFT didn't.", "A separate calculation of its harmonic spectrum, by frozen waves, found no imaginary mode at its own wavevectors.", "The remaining notes are on the crystal's structure and ground state.", "The crystal lies 116 meV per atom above another structure of this formula, a measured one (COD 1528988) in space group P2_1/c."]}, "run_times": {"this_property": ["The learned potential PET-OMAD, relaxation, and quasi-harmonic phonons in supercells (12-atom unit cell): 2.1 min on 4 vCPUs (AMD EPYC).", "The learned potential PET-MAD, relaxation, and quasi-harmonic phonons in supercells (12-atom unit cell): 3.0 min on 4 vCPUs (AMD EPYC).", "The learned potential PET-OMat, relaxation, and quasi-harmonic phonons in supercells (12-atom unit cell): 2.2 min on 4 vCPUs (AMD EPYC).", "r²SCAN single point, 160 runs: from 12 s (12 atoms, 200 k-points) to 83 s (24 atoms, 40 k-points) on 4 vCPUs (Intel Xeon), summing to 2.0 h.", "r²SCAN single point, 60 runs (48 atoms): from 15 s to 76 s (both of those: 24 k-points) on 16 vCPUs, summing to 39 min.", "Together these used 19 vCPU-hours."]}}